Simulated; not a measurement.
{"formula": "NaLi3FeH6", "space_group": "R-3m", "property": "band gap", "method": {"name": "HSE06, without phonons or spin–orbit coupling, but for the values that name the coupling", "program": "dft", "known_error": "In our tests on eight compounds of Cr, Fe, Co or Ni without moments, HSE06's gap was always wider than the measured one, by 0.5 to 2.3 eV, about as much as it lay above plain r²SCAN's."}, "notes": ["If this gap lies between the filled and the empty d levels of Fe, HSE06 may overstate it, since in pyrite it sets such levels over 1 eV farther apart than GW does (Zhang and Jiang, 2021, Front. Chem. 9, 747972).", "HSE06's band edges were sought on its k-mesh, at points where the ground state's bands lie at or near their edges, and where its own levels pointed to a narrower gap. So a place that symmetry doesn't fix is usually taken from those bands, and is only rough.", "Coordinates of k are in the reciprocal axes of the conventional cell."], "values": {"band_gap_eV": 3.7, "gap_type": "indirect", "valence_top_at": "near k = (0, 0, 0.4)", "conduction_bottom_at": "zone-boundary point k = (0.5, 0.5, 0)", "least_direct_gap_eV": 3.94, "least_direct_gap_at": "zone-boundary point k = (0.5, 0.5, 0)", "band_gap_with_spin_orbit_eV": 3.69}, "structure": {"cell": {"a": 7.733, "c": 5.932}, "sites": [["Na", "3a", 0, 0, 0], ["Li", "9e", 0.5, 0, 0], ["Fe", "3b", 0, 0, 0.5], ["H", "18h", 0.0997, 0.9003, 0.6517]], "relaxed_in": "r²SCAN", "starting_structure": "a calculated one, made by putting other elements into a structure from the Materials Project or the Crystallography Open Database and relaxing it with the learned potential PET-OMat"}, "ground_state": {"method": "r²SCAN", "program": "dft", "energy_above_hull_meV_per_atom": 0, "band_gap_eV": 1.98, "magnetic_order": "none"}, "notes_on_the_results": {"notes": ["The gap with spin–orbit coupling is HSE06's, less the 0.01 eV that the coupling takes from the gap in r²SCAN on this structure."]}, "run_times": {"this_property": ["HSE06 single point with band energies (11 atoms, 5×5×5 k-mesh, bands at 4 k-points): 10 s on 16 vCPUs (AMD EPYC).", "r²SCAN+SOC single point with band energies (11 atoms, 100 k-points, with a search for the band edges over many further k-points): 7 s on 16 vCPUs (AMD EPYC).", "Together these used 4.5 vCPU-minutes.", "Of these, the runs added for a study of the band edges with spin–orbit coupling (methods run: r²SCAN+SOC) used 1.9 vCPU-minutes.", "A calculation may also rest on runs that weren't added for it."]}}